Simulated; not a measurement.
{"formula": "C17H17BrO4", "space_group": "P-1", "property": "effective masses", "method": {"name": "r²SCAN+rVV10 without spin–orbit coupling or phonons, as the bare bands' conductivity masses, averaged over each edge's carriers at 300 K", "program": "The DFT code and BoltzTraP2 26.3.1"}, "notes": ["A carrier's mass is the harmonic mean over directions.", "The distance to the next band is the least at one k-point, among the states within 0.1 eV of the edge.", "A density-of-states mass gives the effective density of states at 300 K, and can lie under the conductivity mass where a band isn't parabolic.", "Values are capped at 50 mₑ. A heavier mass is only rough, and the interpolation's noise can make it far too light.", "Coordinates of k are in the reciprocal axes of the conventional cell.", "The remaining notes are on the crystal's structure and ground state.", "In a crystal of molecules, the gap in r²SCAN+rVV10 was typically 35 to 45% narrower than by G₀W₀ in our tests."], "structure": {"cell": {"a": 6.042, "b": 9.209, "c": 14.539, "alpha": 78.69, "beta": 78.49, "gamma": 82.18}, "sites": [["C", "2i", 0.0358, 0.017, 0.3599], ["C", "2i", 0.0725, 0.4414, 0.1685], ["C", "2i", 0.0647, 0.769, 0.4523], ["C", "2i", 0.0685, 0.9834, 0.2586], ["C", "2i", 0.0814, 0.5082, 0.2451], ["C", "2i", 0.1036, 0.4118, 0.6], ["C", "2i", 0.105, 0.4865, 0.6809], ["C", "2i", 0.116, 0.0968, 0.8636], ["C", "2i", 0.1268, 0.6168, 0.8334], ["C", "2i", 0.1521, 0.0451, 0.7672], ["C", "2i", 0.2609, 0.0447, 0.3807], ["C", "2i", 0.3052, 0.784, 0.454], ["C", "2i", 0.3002, 0.5509, 0.6827], ["C", "2i", 0.3123, 0.6162, 0.7596], ["C", "2i", 0.3371, 0.0965, 0.8949], ["C", "2i", 0.3923, 0.9147, 0.4259], ["C", "2i", 0.4253, 0.2167, 0.9035], ["H", "2i", 0.0213, 0.2869, 0.4791], ["H", "2i", 0.008, 0.0222, 0.9166], ["H", "2i", 0.0256, 0.2087, 0.8581], ["H", "2i", 0.0843, 0.8837, 0.6337], ["H", "2i", 0.1381, 0.0796, 0.2097], ["H", "2i", 0.1962, 0.8882, 0.2509], ["H", "2i", 0.2157, 0.4365, 0.1107], ["H", "2i", 0.2332, 0.5567, 0.2475], ["H", "2i", 0.2342, 0.1302, 0.7127], ["H", "2i", 0.2707, 0.9438, 0.7677], ["H", "2i", 0.3355, 0.3271, 0.8904], ["H", "2i", 0.405, 0.6836, 0.481], ["H", "2i", 0.4444, 0.5472, 0.625], ["H", "2i", 0.4333, -0.0121, 0.9087], ["H", "2i", 0.4102, 0.7918, 0.0756], ["H", "2i", 0.4633, 0.6659, 0.7612], ["H", "2i", 0.4357, 0.0736, 0.5677], ["O", "2i", 0.0675, 0.6755, 0.3821], ["O", "2i", 0.0677, 0.0976, 0.5687], ["O", "2i", 0.2413, 0.4252, 0.5264], ["O", "2i", 0.3331, 0.1663, 0.3534], ["Br", "2i", 0.1499, 0.6947, 0.9421]], "relaxed_in": "r²SCAN+rVV10", "starting_structure": "a measured one from the Crystallography Open Database"}, "values": {"electron_mass_mₑ": 14, "electron_masses_by_direction_mₑ": {"at 7° from [110]": 5.7, "at 4° from the normal to the ab plane": 32, "at 25° from the normal to the bc plane": "over 50"}, "electron_density_of_states_mass_mₑ": 9.8, "effective_density_of_conduction_states_at_300_K_per_cm3": 7.7e+20, "conduction_bottom_at": "zone-boundary point k = (0.5, 0, 0.5)", "distance_to_the_next_conduction_band_eV": 0.02, "hole_mass_mₑ": 22, "hole_masses_by_direction_mₑ": {"along a": 7.5, "at 9° from b": "over 50", "at 3° from the normal to the ab plane": "over 50"}, "hole_density_of_states_mass_mₑ": 13, "effective_density_of_valence_states_at_300_K_per_cm3": 1.2e+21, "valence_top_at": "zone-boundary point k = (0.5, 0.5, 0)", "distance_to_the_next_valence_band_eV": 0.01}, "ground_state": {"method": "r²SCAN+rVV10", "program": "dft", "energy_above_hull_meV_per_atom": 238, "magnetic_order": "none"}, "notes_on_the_results": {"notes": ["Electrons, whose edge lies at the zone-boundary point k = (0.5, 0, 0.5): 5.73 mₑ at 7° from [110], 32.2 at 4° from the normal to the ab plane and 86 at 25° from the normal to the bc plane, with a harmonic mean of 13.8. Their density-of-states mass, with all bands and valleys, is 9.84 mₑ. At the edge's own wavevector, the next band lies 0.18 eV higher. Among the states within 0.1 eV of the edge, that vertical distance falls to about 0.02 eV.", "The valence band comes within 0.02 eV of its top at the zone-boundary point k = (0.5, 0, 0.5) too.", "Holes, whose edge lies at the zone-boundary point k = (0.5, 0.5, 0): 7.53 mₑ along a, 280 at 9° from b and 450 at 3° from the normal to the ab plane, with a harmonic mean of 21.7. Their band comes within 0.02 eV of that edge at the zone-boundary point k = (0.5, 0, 0.5), where the gap counts as direct. Their density-of-states mass, with all bands and valleys, is 13.1 mₑ. At the edge's own wavevector, the next band lies 0.02 eV lower. Among the states within 0.1 eV of the edge, that vertical distance falls to about 0.01 eV."], "on_the_method": {"known_error": "We have no test on crystals of molecules or on bands as narrow as its electrons' and holes', whose masses depend strongly on the functional, and whose real carriers often hop as small polarons."}}, "run_times": {"this_property": ["r²SCAN+rVV10 single point with band energies, 5 runs (78 atoms, 16 k-points): from 14 s (bands at 2 k-points) to 3.6 min (bands at 320 k-points) on 16 vCPUs, summing to 8.3 min.", "BoltzTraP2, band interpolation and Boltzmann transport (78 atoms, 7 bands, 246 irreducible k-points): 3 s on 4 vCPUs (AMD EPYC).", "Together these used 2.2 vCPU-hours."]}}